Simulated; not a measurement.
{"title": "Ligand's decomposition on a metal, on bare Mo(110): first Me is adsorbed alone; and in this step it breaks at its C–H bond", "sort": "ligand's decomposition on a metal", "process": "Steps of this sort occur in chemical vapour and atomic layer deposition. These molecules and this surface are one of many combinations that were calculated for comparison, and need not be a working process.", "equation": "Me* → CH₂* + H*", "notation": "A star marks what is bound to the surface.", "surface": "bare Mo(110), carrying the product of CH₄ → Me* + H", "molecules": ["CH₄, methane"], "series": [{"series": "on several surfaces: first Me is adsorbed alone; and in this step it breaks at its C–H bond", "what_changes": "the surface", "here": "bare Mo(110)"}, {"series": "on bare Mo(110): first L is adsorbed alone; and in this step it breaks at its C–H bond", "what_changes": "the ligand L", "here": "Me"}], "method": {"slab": "The slab was cut from the bulk crystal, with 4 atomic layers. The lowest 2 are held at the bulk's places. The cell has r²SCAN+rVV10's own lattice constants. For this record DFT relaxed all but the 32 held atoms of the slab's 68 (Mo₆₄CH₃), in a periodic cell of 10.89 by 10.89 Å at 109° (1.12 nm²) that is 22.5 Å high.", "dft": "Plane-wave PAW DFT in our DFT code, with a cutoff of 510 eV (around which the plane waves fade out), a 3×3 mesh of k-points centred on Γ, Gaussian smearing of 0.2 eV and a dipole correction. Structures were converged on r²SCAN+rVV10's own forces, to 0.03 eV/Å unless a doubt says otherwise, by our optimiser, in which a learned potential only chooses the next point. Each energy is then a single point with a search for lower electronic states, magnetic ones included. The values in rev-vdW-DF2 and RPBE are such single points on r²SCAN+rVV10's structures, and not those methods' own minima or saddles. RPBE has no dispersion term, so can put a state that dispersion binds, as it does a large adsorbed molecule, far too high.", "search": "Paths were searched with the potential PET-MAD (PET-MAD-S 1.6, learned from r²SCAN without spin), with D3(BJ) added. From 9 choices of reacting atoms it relaxed 224 poses with the bonds half made, tried to climb from 32 of them to saddles, and drove the bonds from 20 other starts, and found 33 paths, repeats included. A second learned potential made 163 further searches for saddles. The path that is given began as the second potential's proposal. 7 of the lowest paths were then tried in DFT. The record gives one that runs downhill from the gas if there is one, and otherwise the lowest, preferring those without side reactions. Each saddle has a negative curvature in DFT, and was followed down on both sides. A lower path, or another reaction altogether, may exist.", "zero_point_terms": "They are harmonic, from the vibrations of 7 atoms at and around the reacting bonds, with all the others held. Each is for r²SCAN+rVV10's own states, and needn't suit a method whose value is between others.", "warnings": "The optimiser's points go through the program's interface for dynamics, which can warn of a trajectory's energy whenever the search jumps to an unrelated structure. A real change of electronic state at a given structure shows against its single point, and is then listed as a doubt."}, "known_errors": ["This sort of step passed our check against measurements. Against 3 measured barriers to breaking a C–H bond of an alkyl or of formate, on Cu and Al, with zero-point terms added, r²SCAN+rVV10 was off by 0.17 eV on average (16% of their mean size), and too low in each. On the same structures the error was 0.20 eV (19%) in rev-vdW-DF2, 0.23 eV (22%) in RPBE. Of 2 differences over 0.3 eV between those cases, r²SCAN+rVV10 had the right sign in 2, and was off by 0.21 eV (30%) on average. One reference rests on a desorption peak with an assumed prefactor, and no other bond or metal was checked.", "In 97 random steps of this kind, searched with one potential, a second search with twice the tries found a path more than 0.1 eV lower, or one with no barrier, in 16, where barriers averaged 0.9 eV. Three slower ones hadn't ended, and neither search can find a mechanism that wasn't among its routes.", "On our structures, mostly of non-metals, VASP's single points repeated 133 of r²SCAN+rVV10's barriers to 0.008 eV on average (1% of their mean size), and 159 reaction energies to 0.012 eV (1%). A finer k-mesh moved such values by under 0.01 eV on average (under 1%), and by 0.17 eV at most.", "Energies are electronic ones, extrapolated to no smearing, with no zero-point, thermal or entropy terms and no spin–orbit coupling. They hold for this slab and coverage, and the slab's size wasn't varied for this case."], "reacting_bonds": {"site_and_mechanism": "with the ligand's H brought to a Mo atom bonded to one C and ten Mo", "bonds_to_break": ["C65–H66"], "pairs_that_the_search_drew_together": ["H66–Mo49"], "bonds_free_to_break_or_stay": ["C65–Mo49", "C65–Mo52", "C65–Mo64"]}, "outcome": "One saddle was found on the path.", "values": [{"quantity": "barrier", "definition": "The energy of the saddle less that of the surface before the step.", "eV": {"r²SCAN+rVV10": 0.68, "rev-vdW-DF2": 0.65, "RPBE": 0.69}, "agreement": "The slab's 2 methods with dispersion span 0.03 eV, or 4% of r²SCAN+rVV10's value.", "zero_point_term_to_add_eV": {"r²SCAN+rVV10": -0.15}}, {"quantity": "reverse barrier", "definition": "The energy of the saddle less that of the path's end.", "eV": {"r²SCAN+rVV10": 0.89, "rev-vdW-DF2": 0.82, "RPBE": 0.8}, "agreement": "The slab's 2 methods with dispersion span 0.07 eV, or 8% of r²SCAN+rVV10's value.", "zero_point_term_to_add_eV": {"r²SCAN+rVV10": -0.01}}, {"quantity": "reaction energy", "definition": "The energy of the path's end less that of the surface before the step. It's negative where the step releases energy. The product is the minimum in which this path ends, and may not be the lowest.", "eV": {"r²SCAN+rVV10": -0.21, "rev-vdW-DF2": -0.17, "RPBE": -0.11}, "agreement": "The slab's 2 methods with dispersion agree on the sign, and span 0.04 eV, or 19% of r²SCAN+rVV10's value. RPBE, without dispersion, has the same sign as r²SCAN+rVV10.", "zero_point_term_to_add_eV": {"r²SCAN+rVV10": -0.15}}, {"quantity": "reaction energy to the lowest product found", "definition": "The same equation's energy, to the lowest product of a separate search over sites and conformers, which a learned potential proposed and DFT relaxed. No path to that product was calculated. This case's series take this value. Its route or site, before it relaxed: with the ligand's H brought to a Mo atom bonded to one C and ten Mo. In it C65 is bonded to H67, H68, Mo52, Mo63 and Mo64; H66 is bonded to Mo61, Mo64 and Mo49.", "eV": {"r²SCAN+rVV10": -0.35, "rev-vdW-DF2": -0.27, "RPBE": -0.22}, "agreement": "The slab's 2 methods with dispersion agree on the sign, and span 0.08 eV, or 23% of r²SCAN+rVV10's value. RPBE, without dispersion, has the same sign as r²SCAN+rVV10."}], "rate_constants": {"about": "log₁₀ of rates in s⁻¹ over one saddle at one site, by harmonic transition-state theory. Each takes its method's energies, and r²SCAN+rVV10's quantum vibrations of the atoms that the zero-point terms cover, with those under 50 cm⁻¹ raised to that. The spread is that of the methods with dispersion. It isn't the whole error, since tunnelling, other paths, anharmonic motion and the other atoms' entropy are left out. None is given where a barrier is too low for the theory, or from a molecule that the method binds by under 3kT. They haven't been checked against measurements, and aren't rates of growth or etching.", "tables": [{"of": "From the surface before the step over the saddle.", "rates": [{"celsius": 100, "log10_per_second": {"r²SCAN+rVV10": 5.7, "rev-vdW-DF2": 6.1, "RPBE": 5.6}, "spread_in_decades": 0.4}, {"celsius": 200, "log10_per_second": {"r²SCAN+rVV10": 7.3, "rev-vdW-DF2": 7.6, "RPBE": 7.2}, "spread_in_decades": 0.3}, {"celsius": 300, "log10_per_second": {"r²SCAN+rVV10": 8.3, "rev-vdW-DF2": 8.6, "RPBE": 8.2}, "spread_in_decades": 0.3}, {"celsius": 400, "log10_per_second": {"r²SCAN+rVV10": 9.1, "rev-vdW-DF2": 9.3, "RPBE": 9.0}, "spread_in_decades": 0.2}]}, {"of": "Backwards from the path's end over the saddle.", "rates": [{"celsius": 100, "log10_per_second": {"r²SCAN+rVV10": 0.9, "rev-vdW-DF2": 1.8, "RPBE": 2.1}, "spread_in_decades": 0.9}, {"celsius": 200, "log10_per_second": {"r²SCAN+rVV10": 3.5, "rev-vdW-DF2": 4.2, "RPBE": 4.5}, "spread_in_decades": 0.7}, {"celsius": 300, "log10_per_second": {"r²SCAN+rVV10": 5.2, "rev-vdW-DF2": 5.7, "RPBE": 6.0}, "spread_in_decades": 0.5}, {"celsius": 400, "log10_per_second": {"r²SCAN+rVV10": 6.4, "rev-vdW-DF2": 6.8, "RPBE": 7.0}, "spread_in_decades": 0.4}]}]}, "states": {"about": "All of these are r²SCAN+rVV10's, unless a key names another method. An atom's number is its place in the cell, and a bonded neighbour is any atom within about 1.3 times the sum of the covalent radii, which at a saddle can be a mere contact. Energies count from the surface before the step, with any arriving gas far away. An imaginary wavenumber is from DFT's curvature along a direction that the optimiser's model gave, so its size is a lower limit. Stiff vibrations are the harmonic ones above 1300 cm⁻¹, of the atoms around the reacting bonds alone. A d band's centre is taken from 10 eV below the Fermi level to 5 eV above. The dipole is the whole cell's, and is positive where its positive end is on top.", "in_order": [{"state": "the surface before the step", "is": "a minimum", "energy_eV": 0.0, "lengths_Å": {"C65–H66": 1.12, "H66–Mo49": 2.22, "C65–Mo49": 2.43, "C65–Mo52": 2.29, "C65–Mo64": 2.43}, "stiff_vibrations_per_cm": [1305, 1350, 2736, 2759, 2893], "bonded_neighbours_Å": {"Mo49": "C65 2.43, 10 Mo at 2.66 to 3.16", "Mo52": "C65 2.29, 10 Mo at 2.67 to 3.14", "Mo64": "C65 2.43, 10 Mo at 2.66 to 3.16", "C65": "H67 1.11, H66 1.12, H68 1.12, Mo52 2.29, Mo64 2.43, Mo49 2.43", "H66": "C65 1.12"}, "bader_charges_e": {"Mo49": 0.12, "Mo52": 0.2, "Mo64": 0.13, "C65": -0.57, "H66": -0.01}, "work_function_eV": 4.46, "d_band_centres_from_the_fermi_level_eV": {"Mo49": -0.41, "Mo52": -0.39, "Mo64": -0.41}, "dipole_e_Å": 0.24}, {"state": "the path's start", "is": "a minimum", "energy_eV": 0.0, "lengths_Å": {"C65–H66": 1.12, "H66–Mo49": 2.21, "C65–Mo49": 2.43, "C65–Mo52": 2.28, "C65–Mo64": 2.43}}, {"state": "the saddle", "is": "a saddle", "energy_eV": 0.68, "lengths_Å": {"C65–H66": 1.59, "H66–Mo49": 1.82, "C65–Mo49": 2.31, "C65–Mo52": 2.2, "C65–Mo64": 2.3}, "imaginary_wavenumber_per_cm": 1107, "stiff_vibrations_per_cm": [1429, 1589, 2554, 3047], "bonded_neighbours_Å": {"Mo49": "H66 1.82, C65 2.31, 10 Mo at 2.67 to 3.14", "Mo52": "C65 2.20, 10 Mo at 2.70 to 3.15", "Mo64": "H68 2.07, C65 2.30, 10 Mo at 2.67 to 3.14", "C65": "H67 1.10, H68 1.14, Mo52 2.20, Mo64 2.30, Mo49 2.31", "H66": "Mo49 1.82"}, "bader_charges_e": {"Mo49": 0.23, "Mo52": 0.26, "Mo64": 0.15, "C65": -0.69, "H66": -0.21}, "work_function_eV": 4.5, "dipole_e_Å": 0.22}, {"state": "the path's end", "is": "a minimum", "energy_eV": -0.21, "lengths_Å": {"C65–H66": 2.82, "H66–Mo49": 1.93, "C65–Mo49": 2.23, "C65–Mo52": 2.16, "C65–Mo64": 2.23}, "stiff_vibrations_per_cm": [1413, 2519, 3032], "bonded_neighbours_Å": {"Mo49": "H66 1.93, C65 2.23, 10 Mo at 2.71 to 3.15", "Mo52": "C65 2.16, 10 Mo at 2.68 to 3.16", "Mo64": "H68 2.03, C65 2.23, 10 Mo at 2.67 to 3.15", "C65": "H67 1.10, H68 1.14, Mo52 2.16, Mo64 2.23, Mo49 2.23", "H66": "Mo49 1.93, Mo50 1.96, Mo61 2.09"}, "bader_charges_e": {"Mo49": 0.38, "Mo52": 0.28, "Mo64": 0.21, "C65": -0.85, "H66": -0.48}, "work_function_eV": 4.56, "dipole_e_Å": 0.18, "other_bonds_since_the_reactants": "Mo50–H66 and Mo61–H66 formed"}]}, "structures": {"about": "Positions in Å of the reacting groups and the atoms that hold them, with the vacuum along +z. The slab is periodic in its plane, so two bonded atoms may be printed a cell apart. The minima and saddles are r²SCAN+rVV10's.", "the path's start": "Mo49 3.60 5.12 12.62; Mo50 2.72 7.68 12.59; Mo52 4.57 2.55 12.62; Mo61 0.84 5.18 12.57; Mo64 1.82 2.60 12.63; C65 3.34 3.42 14.34; H66 3.38 4.47 14.73; H67 4.11 2.87 14.92; H68 2.36 3.03 14.73", "the saddle": "Mo49 3.62 5.12 12.62; Mo50 2.71 7.71 12.59; Mo52 4.53 2.56 12.67; Mo61 0.86 5.20 12.62; Mo64 1.81 2.55 12.60; C65 3.21 3.47 14.18; H66 2.60 4.94 14.12; H67 3.76 3.51 15.12; H68 2.19 3.12 14.54", "the path's end": "Mo49 3.64 5.15 12.66; Mo50 2.70 7.70 12.61; Mo52 4.56 2.53 12.64; Mo61 0.82 5.20 12.61; Mo64 1.82 2.57 12.63; C65 3.25 3.48 14.08; H66 2.34 6.12 13.70; H67 3.82 3.62 15.01; H68 2.21 3.25 14.50"}, "run_times": ["search for the lowest product with the learned potential PET-MAD and D3(BJ), 2 runs (68 to 69 atoms): 118 to 236 s each on 16 vCPUs (AMD EPYC).", "first guesses at the step's saddles with the learned potential PET-MAD and D3(BJ), 2 runs (68 to 69 atoms): 164 to 242 s each on 16 vCPUs (AMD EPYC).", "relaxations with a learned potential, and not DFT, 2 runs (68 atoms): 22 s each on one shared H100.", "checks of the proposed structures with the learned potential PET-MAD and D3(BJ), 3 runs (68 to 69 atoms): 18 to 60 s each on 8 vCPUs (AMD EPYC, Intel Xeon).", "r²SCAN+rVV10 relaxation in our DFT code, with the learned potential PET-MAD choosing the steps, 9 runs (64 to 68 atoms): 86 to 594 s each on 16 vCPUs (AMD EPYC, Intel Xeon).", "r²SCAN+rVV10 single point in our DFT code, with a search for lower electronic states, 12 runs (64 to 68 atoms): 489 to 1,570 s each on 16 vCPUs (AMD EPYC, AMD EPYC 9755, Intel Xeon).", "r²SCAN+rVV10 relaxation of a molecule in our DFT code, with the learned potential PET-MAD choosing the steps (5 atoms): 12 s on 8 vCPUs (AMD EPYC).", "r²SCAN+rVV10 single point of a molecule in our DFT code, with a search for lower electronic states (5 atoms): 13 s on 8 vCPUs (AMD EPYC).", "search for the step's paths with the learned potential PET-MAD and D3(BJ) (68 atoms): 690 s on 16 vCPUs (Intel Xeon).", "searches for saddles and their ends with a learned potential, and not DFT, 3 runs (68 atoms): 13 to 16 s each on one shared H100.", "turning groups about their bonds, with no energies: 1 s on 4 vCPUs (AMD EPYC).", "r²SCAN+rVV10 search for saddles and their ends in our DFT code, with the learned potential PET-MAD choosing the steps (68 atoms): 2,526 s on 16 vCPUs (AMD EPYC).", "rev-vdW-DF2 single point in our DFT code, with a search for lower electronic states, 2 runs (68 atoms): 239 to 566 s each on 16 vCPUs (AMD EPYC, Intel Xeon).", "RPBE single point in our DFT code, with a search for lower electronic states, 2 runs (68 atoms): 277 to 354 s each on 16 vCPUs (AMD EPYC, Intel Xeon).", "rev-vdW-DF2 single points on 2 structures in our DFT code, with a search for lower electronic states (68 atoms): 482 s on 16 vCPUs (AMD EPYC).", "RPBE single points on 2 structures in our DFT code, with a search for lower electronic states (68 atoms): 826 s on 16 vCPUs (Intel Xeon).", "r²SCAN+rVV10 force constants by finite differences in our DFT code, 3 runs (68 atoms): 1,277 to 1,441 s each on 16 vCPUs (AMD EPYC, Intel Xeon)."]}